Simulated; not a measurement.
{"formula": "ZnIrF6", "space_group": "P-31c", "property": "magnetic ordering temperature, exchange couplings and magnons", "method": {"name": "r²SCAN fit to collinear orders' energies, with a classical Monte Carlo", "program": "The DFT code and UppASD 6.0.2", "known_error": "On insulators in our tests, it came within a quarter of the measured ordering temperature for 8 of 17, and was mostly too high."}, "notes": ["These values belong to the calculated collinear order, which may well not be the real one, and another order would have others.", "The couplings are from the energies of collinear orders, with the relaxed crystal held. 11 runs were made, in cells of up to 32 atoms. The k-meshes have 48 to 144 points.", "The magnons are from linear spin-wave theory without anisotropy.", "The Curie–Weiss temperature is much rougher than an ordering temperature, and can have the wrong sign where couplings compete.", "A coupling's neighbours are the number of such pairs that an atom of its first site has, on average.", "With the same couplings, quantum spins S would have mean-field and Curie–Weiss temperatures (S + 1)/S times as large as these classical ones.", "The values leave out spin–orbit coupling.", "The remaining notes are on the crystal's structure and ground state.", "With spin–orbit coupling a gap in r²SCAN is usually too narrow, so it needn't be nearer the real one than the gap without.", "The magnetic orders were compared without spin–orbit coupling, which is strong on Ir, and can change which is lowest.", "r²SCAN can choose the wrong magnetic order, or give one to a crystal that really has none."], "caution": "The crystal's structure or ground state is in some doubt; see the notes after the results.", "values": {"neel_temperature_K": 2.5, "mean_field_temperature_K": 11, "curie_weiss_temperature_K": -10, "model_keeps_the_order": true, "magnon_bandwidth_meV": 6.0, "fastest_magnon_speed_km_per_s": 3.9, "slowest_magnon_speed_km_per_s": 0.5, "mean_spins_with_what_they_induce_μB": {"Ir": 1.0}, "chief_couplings": [{"pair": "Ir–Ir", "distance_Å": 4.66, "neighbours": 2, "spins": "opposed", "J_meV": -1.43}, {"pair": "Ir–Ir", "distance_Å": 4.93, "neighbours": 6, "spins": "parallel", "J_meV": 0.02}, {"pair": "Ir–Ir", "distance_Å": 6.78, "neighbours": 6, "spins": "opposed", "J_meV": 0.01}, {"pair": "Ir–Ir", "distance_Å": 9.32, "neighbours": 2, "spins": "parallel", "J_meV": 0.0}]}, "structure": {"cell": {"a": 4.929, "c": 9.323}, "sites": [["Zn", "2c", "1/3", "2/3", 0.25], ["Ir", "2b", 0, 0, 0], ["F", "12i", 0.011, 0.3246, 0.1228]], "relaxed_in": "r²SCAN", "starting_structure": "a calculated one from the Alexandria database"}, "ground_state": {"method": "r²SCAN", "program": "dft", "energy_above_hull_meV_per_atom": 6, "magnetic_order": "antiferromagnetic"}, "notes_on_the_results": {"notes": ["They are fitted to E = −Σ J e·e over pairs of unit vectors, so a positive J favours parallel spins. There are 4 couplings, out to 9.3 Å, which take in those of longer bonds. The fit has no separate term for 2 bonds within that reach, the shortest at 6.78 Å, so their couplings are either missing or taken in by others. The fit misses the energies by 0.00 meV per spin, where those energies span 2.9 meV per spin.", "All of one atom's couplings add up to: Ir +2.93 meV. In such a sum each counts as positive where it favours this order. In the model, parallel spins lie 2.8 meV per spin above this order, with the structure held.", "In the model this order is stable against every small turn, so no spiral, canting or other order lies lower.", "The remaining notes are on the crystal's structure and ground state.", "The crystal lies 6 meV per atom above another structure of this formula, one built by analogy with a form of ZnRhF₆, in space group R-3.", "Without a U, the gap in r²SCAN of a compound with moments on an open d shell can be several times too narrow.", "Spin–orbit coupling takes the ground state's largest spin moment from 0.52 to 0.30 μB."]}, "run_times": {"this_property": ["r²SCAN single point, 10 runs (spin-polarised): from 9 s (16 atoms, 144 k-points) to 39 s (32 atoms, 54 k-points) on 16 vCPUs, summing to 2.8 min.", "r²SCAN single point (16 atoms, 144 k-points, spin-polarised): 16 s on 4 vCPUs (AMD EPYC).", "UppASD, classical Heisenberg Monte Carlo temperature scan with the model's ground state and spin waves (2 spins and 16 couplings per cell, supercells of some thousands of spins): 38 s on 16 vCPUs (AMD EPYC).", "Together these used 56 vCPU-minutes."]}}